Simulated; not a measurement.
{"material": "P2₁ HfZrO₄(102) on P6₃/mmc Ti(0001), which rearranged", "what": "A dielectric film's permittivity, and the inverse capacitance of its ideal interface, calculated in r²SCAN+rVV10", "check_against_measurements": "The interface capacitance from this method failed its check against measurements, so it is only an ideal, abrupt interface's and shouldn't be taken for a real device's. On six measured capacitors it did worse than guessing, being about 60 m²/F too low for two of amorphous Al₂O₃, for which sapphire stood in, and from 7 too low to 9 too high for the others. The permittivities were far better than guessing, but also missed the bars that were set beforehand: the static one through a few crystals with soft modes, and the electronic one narrowly.", "cell": {"method": "Both lattices are from r²SCAN+rVV10 in VASP, and the electrode is strained to fit the film. This is the pair's smallest fit, whose faces needn't be those that would grow. The learned potential PET-MAD, with D3's dispersion, relaxed 32 placings and chose the endings and how the two lie. r²SCAN+rVV10 in our DFT code then relaxed the stack to 0.01 eV/Å, within any symmetry that it nearly had, and with the electrode's last 3 Å held where that potential left it. The DFT runs have no spin. It wasn't searched for unstable modes, and nothing tests whether the two would react.", "film": {"bulk_lattice_lengths_A": [5.039, 5.06, 5.247], "atoms": 120, "thickness_between_outer_atoms_A": 23.1, "plane_at_the_interface_before_relaxing": "2 O and 1 Hf and 1 Zr"}, "electrode": {"bulk_lattice_lengths_A": [2.93, 2.93, 4.638], "atoms": 40, "thickness_between_outer_atoms_A": 9.9, "plane_at_the_interface_before_relaxing": "8 Ti", "strain_in_the_plane": "−0.3% and −3.0%"}, "shortest_distance_across": "2.02 Å, from the electrode's Ti to the film's O"}, "warnings": ["The film is one ordered cell that stands in for an alloy, and its face is named on that cell's axes.", "Some of these results are doubtful; see the notes after them."], "definitions": "The permittivity is along the film's normal. For a film of thickness t, 1/C per area is t/(ε ε₀) plus this one interface's inverse capacitance, and a capacitor's other interface adds its own. t counts from where the film would begin if all its atoms had the density of its middle, and each Å by which that plane is moved into the film adds 11.29/ε m²/F. A negative value only means that the film acts thinner than t. The added oxide thickness is the same quantity in Å of SiO₂. The electrode's imperfect screening is included. A small part of that, the Fermi level's rise within its bands, was worked out from its levels outside the program. Here t counts from 0.55 Å above the electrode's highest atom. Our DFT code's own output counts t from the input's dielectric_boundary, midway between the two sides, and lacks that small part, so it prints another value.", "with_relaxed_ions": {"method": "r²SCAN+rVV10, on 5×3 k-points with 0.15 eV of Gaussian smearing. A charged sheet over the film draws in 3×10¹² electrons per cm², and the values come from a straight line through the potential's change in the film. The ions relax in its field, at 0 K, with the film free along its normal and in shear but clamped in its plane. Constant forces cancel those that the first relaxation left.", "program": "Our DFT code (PAW, 500 eV)", "known_error": "The permittivity was a median of 4% from measurements at room temperature, on 39 crystals, but four of the five measured above 30 came out 18 to 110% too high. The inverse capacitance failed its check, and in trials on about 40 stacks a thicker film, a tighter relaxation or an electrode's finer k-mesh moved it by up to 0.8 m²/F, but for one that then fell into another structure.", "warnings": ["Some of these results are doubtful; see the notes after them."], "errors_from_the_lines_bend_and_any_leak_alone": {"permittivity": 0.5, "inverse_capacitance_m2_per_F": 0.1}, "static_permittivity": 21.4, "inverse_interface_capacitance_m2_per_F": -1.0, "added_oxide_thickness_A": -0.4, "notes_on_the_results": {"warnings": ["The gate stack's results may be inaccurate because the permittivity varies by 2.1% near the middle of the film. Use a thicker film of one material."]}}, "with_frozen_ions": {"method": "r²SCAN+rVV10, on 5×3 k-points with 0.15 eV of Gaussian smearing. A charged sheet over the film draws in 3×10¹² electrons per cm², and the values come from a straight line through the potential's change in the film. The ions are frozen.", "program": "Our DFT code (PAW, 500 eV)", "known_error": "The permittivity was 5% too high on average, against 36 measured crystals. This inverse capacitance wasn't compared with measurements. A k-mesh twice as fine moved it by up to 0.3 m²/F on ten electrodes. VASP repeated it within 0.5 on five of the six stacks that had a value in both codes.", "errors_from_the_lines_bend_and_any_leak_alone": {"permittivity": 0.01, "inverse_capacitance_m2_per_F": 0.07}, "electronic_permittivity": 4.87, "inverse_interface_capacitance_m2_per_F": -3.5, "added_oxide_thickness_A": -1.2}, "bulk_crystal": {"method": "The dielectric response of the film's bulk crystal in r²SCAN+rVV10, along the film's normal, at 0 K and in a fixed cell", "program": "our DFT code", "known_error": "Against measurements, the electronic value was 5% too high on average (41 crystals). The static one was a median of 5% off (43), but up to 60% too high where a mode is soft, and over three times too high in rutile.", "pressure_at_this_lattice_GPa": 0.3, "static_permittivity": 21.1, "electronic_permittivity": 4.88}, "structure": {"about": "As relaxed above. The first 120 atoms are the film's.", "cell_in_the_plane_A": [[5.06, 0.0], [0.0, 11.364]], "symbols": "O Zr Hf O O O O O O Hf Zr O O Zr Hf O O O O O O Hf Zr O O Zr Hf O O O O O O Hf Zr O O Zr Hf O O O O O O Hf Zr O O Zr Hf O O O O O O Hf Zr O O Zr Hf O O O O O O Hf Zr O O Zr Hf O O O O O O Hf Zr O O Zr Hf O O O O O O Hf Zr O O Zr Hf O O O O O O Hf Zr O O Zr Hf O O O O O O Hf Zr O Ti Ti Ti Ti Ti Ti Ti Ti Ti Ti Ti Ti Ti Ti Ti Ti Ti Ti Ti Ti Ti Ti Ti Ti Ti Ti Ti Ti Ti Ti Ti Ti Ti Ti Ti Ti Ti Ti Ti Ti", "positions_A": "4.07 8.90 39.53; 2.89 7.56 38.73; 4.80 1.85 38.86; 3.76 3.37 39.52; 3.59 0.25 38.75; 1.01 0.14 38.58; 4.03 5.94 38.55; 1.51 5.90 38.44; 1.47 2.61 38.13; 2.69 4.29 38.10; 4.83 9.99 38.02; 1.51 8.74 37.82; 4.02 2.11 37.06; 2.32 0.73 37.15; 0.10 6.21 36.85; 3.98 8.07 37.00; 3.81 4.61 36.42; 1.27 4.55 36.20; 3.62 10.60 36.32; 1.08 10.56 36.12; 1.75 7.00 35.81; 2.35 8.93 35.80; -0.04 3.04 35.46; 1.68 1.86 35.49; 4.33 6.42 34.80; 2.51 5.31 34.69; 4.93 10.79 34.45; 4.22 1.31 34.44; 3.68 9.09 34.18; 1.14 9.02 33.98; 3.73 3.74 33.92; 1.20 3.65 33.74; 1.69 11.43 33.50; 2.43 1.95 33.50; 4.95 7.48 33.20; 1.75 6.40 33.16; 4.25 10.84 32.42; 2.41 9.73 32.39; 4.97 3.88 32.09; 4.24 5.78 32.11; 3.69 2.18 31.81; 1.17 2.10 31.63; 3.69 8.21 31.62; 1.16 8.13 31.44; 1.71 4.55 31.16; 2.43 6.44 31.15; 4.95 0.59 30.87; 1.73 10.84 30.84; 4.26 3.94 30.09; 2.42 2.83 30.07; 4.96 8.35 29.77; 4.24 10.25 29.76; 3.70 6.66 29.49; 1.17 6.58 29.30; 3.69 1.31 29.29; 1.16 1.23 29.11; 1.71 9.01 28.83; 2.43 10.90 28.82; 4.96 5.06 28.53; 1.73 3.94 28.51; 4.26 8.41 27.76; 2.42 7.31 27.72; 4.95 1.45 27.45; 4.24 3.35 27.44; 3.69 11.13 27.16; 1.16 11.04 26.97; 3.70 5.78 26.96; 1.17 5.70 26.78; 1.70 2.11 26.50; 2.43 4.00 26.50; 4.95 9.52 26.19; 1.72 8.41 26.16; 4.24 1.53 25.44; 2.42 0.39 25.40; 4.95 5.93 25.12; 4.21 7.82 25.11; 3.70 4.22 24.84; 1.17 4.15 24.63; 3.70 10.26 24.64; 1.17 10.15 24.41; 1.65 6.60 24.12; 2.43 8.48 24.12; 4.94 2.62 23.89; 1.68 1.49 23.84; 4.21 6.02 23.15; 2.43 4.86 23.08; 4.93 10.40 22.76; 4.16 0.94 22.83; 3.71 8.76 22.51; 1.19 8.63 22.19; 3.67 3.32 22.32; 1.15 3.21 22.04; 1.58 11.08 21.72; 2.41 1.53 21.84; -0.06 7.07 21.58; 1.70 5.86 21.50; 4.06 10.68 20.86; 2.47 9.43 20.63; 4.83 3.44 20.47; 4.17 5.34 20.65; 3.51 1.84 20.08; 0.97 1.75 19.82; 3.64 7.76 20.18; 1.09 7.37 19.58; 1.21 4.33 19.12; 2.55 5.90 19.55; 4.73 0.24 19.05; 1.01 10.03 19.14; 3.68 3.91 18.66; 2.23 2.48 18.29; 4.82 8.31 18.30; 3.46 9.79 18.68; 3.67 6.56 17.90; 1.45 5.91 16.38; 3.51 0.94 17.46; 1.04 0.79 17.29; 1.35 8.41 16.99; 2.14 10.34 17.19; -0.12 4.88 17.31; 1.26 3.24 16.53; 2.60 4.66 6.00; 3.49 3.24 8.19; 2.55 4.68 10.55; 3.27 3.29 12.89; 2.42 4.49 15.31; 2.60 7.50 6.00; 3.49 6.08 8.19; 2.55 7.47 10.55; 3.18 5.99 13.01; 2.76 7.37 15.92; 0.07 6.08 6.00; 0.96 4.66 8.19; -0.06 6.15 10.71; 0.86 4.57 12.81; 0.11 6.15 14.82; 2.60 10.34 6.00; 3.49 8.92 8.19; 2.49 10.36 10.85; 3.66 8.64 12.82; 2.76 10.25 14.55; 0.07 8.92 6.00; 0.96 7.50 8.19; 0.08 8.95 10.51; 1.09 7.74 12.90; 0.08 8.92 15.36; 2.60 1.82 6.00; 3.49 0.40 8.19; 2.51 1.85 10.58; 3.53 0.68 12.91; 2.33 1.54 15.57; 0.07 0.40 6.00; 0.96 10.34 8.19; 0.00 0.39 10.56; 0.63 10.41 12.99; 4.80 0.32 15.76; 0.07 3.24 6.00; 0.96 1.82 8.19; -0.01 3.19 10.57; 1.00 1.70 13.00; -0.13 3.11 15.03"}, "notes_on_the_results": {"warnings": ["The electrode's bonds have changed by 0.16 Å rms since it was joined, so it may no longer have the named structure."]}, "run_times": ["structure search with the learned potential PET-MAD and D3 (160 atoms): 306 s on 16 vCPUs (Intel Xeon).", "r²SCAN+rVV10 relaxation of the stack in our DFT code (160 atoms): 1,201 s on 32 vCPUs (AMD EPYC).", "r²SCAN+rVV10 gating of the stack with frozen ions in our DFT code (160 atoms): 809 s on 32 vCPUs (AMD EPYC).", "r²SCAN+rVV10 gating of the stack with relaxed ions in our DFT code (160 atoms): 2,698 s on 60 vCPUs (Intel Xeon).", "r²SCAN+rVV10 dielectric response of the bulk crystal in our DFT code (12 atoms): 72 s on 16 vCPUs (AMD EPYC)."]}